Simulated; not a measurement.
{"formula": "La7Co4InGe12", "space_group": "P4/m", "property": "orbital make-up of the electronic states", "method": {"name": "r²SCAN, with Löwdin's projections of the states", "program": "our DFT code", "known_error": "In our tests on 61 crystals, our DFT code and VASP agreed within 0.05 eV on a centre and 1 point on a share nine times in ten, but another choice of orbitals often changes a share by 10 to 60% of itself, and typically moves a centre by 0.1 eV, or by 0.3 for an early metal's d and 0.7 for a metal's p."}, "notes": ["Our DFT code projects the states on free atoms' orbitals, made orthogonal by Löwdin's method, and our own script averages over energy, so counts and shares are approximate.", "A shell's centre is the mean energy of the middle 80% of its filled states, over all its element's atoms, and its marks are the means around their 10% and 90% points. Its count includes its share of the bonds, so a formally empty shell has one too.", "Energies are from the Fermi level, and states are counted down to −12 eV, or −17 for La 5d, In 5s, In 5p, Ge 4s and Ge 4p. A shell may have gaps between its marks, so its centre is a mean and needn't be a level. Weight in a distant band can pull a mark far out, and the centre too.", "Densities of states are of both spins, and are converged to about 5%, except beside narrow peaks and in dips. Those at the Fermi level are averaged over about 0.1 eV, so beside a steep edge they take in its tail.", "The rest of the states lies in shells that aren't named, such as most elements' outer s, or in no orbital, as between the atoms. Most metals' empty p shells aren't projected on, so their neighbours' counts and shares take in part of that weight.", "The d shell of La is wide enough to take in part of the neighbours' states, so its weight in the filled states and at the Fermi level can be too high.", "The f shell of La is empty in the free atom, so its count is mixed in from other states, and its weight in the filled states and at the Fermi level depends much on the projection.", "These states are calculated without spin–orbit coupling, which would split In 5p.", "The remaining notes are on the crystal's structure and ground state.", "r²SCAN puts the magnetic metals Cr, Fe and Co too low in energy beside many of their compounds, so one that has been made can seem unstable, most of all where that element is among its competing phases."], "caution": "The crystal's structure or ground state is in some doubt; see the notes after the results.", "structure": {"cell": {"a": 10.723, "c": 4.383}, "sites": [["La", "1a", 0, 0, 0], ["La", "2f", 0, 0.5, 0.5], ["La", "4k", 0.3184, 0.3216, 0.5], ["Co", "4j", 0.1154, 0.7252, 0], ["In", "1c", 0.5, 0.5, 0], ["Ge", "4j", 0.1092, 0.2848, 0], ["Ge", "4j", 0.209, 0.5159, 0], ["Ge", "4k", 0.0529, 0.7974, 0.5]], "relaxed_in": "r²SCAN", "starting_structure": "a guess, made by putting other elements into another crystal's structure, and relaxing or resizing it with learned potentials"}, "values": {"filled_shells": {"La 5d": {"electrons_per_atom": 2.3, "centre_eV": -2.59, "lower_mark_eV": -8.3, "upper_mark_eV": -0.4}, "La 4f": {"electrons_per_atom": 0.2, "centre_eV": -1.62, "lower_mark_eV": -5.3, "upper_mark_eV": -0.2}, "Co 3d": {"electrons_per_atom": 7.9, "centre_eV": -1.58, "lower_mark_eV": -3.0, "upper_mark_eV": -0.5}, "In 5s": {"electrons_per_atom": 1.1, "centre_eV": -5.46, "lower_mark_eV": -7.6, "upper_mark_eV": -2.9}, "In 5p": {"electrons_per_atom": 1.9, "centre_eV": -2.19, "lower_mark_eV": -7.2, "upper_mark_eV": -0.6}, "Ge 4s": {"electrons_per_atom": 1.4, "centre_eV": -8.38, "lower_mark_eV": -10.1, "upper_mark_eV": -4.7}, "Ge 4p": {"electrons_per_atom": 2.7, "centre_eV": -2.65, "lower_mark_eV": -6.7, "upper_mark_eV": -0.7}}, "states_at_the_fermi_level_per_eV_per_atom": 0.41, "mean_states_per_eV_per_atom_in_ranges_from_the_fermi_level": {"−1.5 to 0 eV": 0.9, "−0.3 to 0 eV": 0.58, "0 to 0.3 eV": 0.41, "0 to 1.5 eV": 0.47}, "shares_at_the_fermi_level_percent": {"Co 3d": 36, "La 5d": 26, "Ge 4p": 25, "La 4f": 4, "Ge 4s": 3, "In 5p": 2, "the rest": 4}, "states_at_the_fermi_level_per_eV_per_atom_of_its_element": {"La 5d": 0.37, "La 4f": 0.062, "Co 3d": 0.91, "In 5s": 0.014, "In 5p": 0.17, "Ge 4s": 0.023, "Ge 4p": 0.2}}, "ground_state": {"method": "r²SCAN", "program": "our DFT code", "energy_above_hull_meV_per_atom": 78, "magnetic_order": "antiferromagnetic"}, "notes_on_the_results": {"notes": ["Within 1.5 eV of the Fermi level the density of states, per eV and atom and averaged over about 0.1 eV, is highest (1.16) at −1.20 eV. It stays above half of that from −2.83 to −0.18 eV, which reaches beyond those 1.5 eV. Within 1.5 eV of the Fermi level it is lowest (0.30) at +0.95 eV.", "The remaining notes are on the crystal's structure and ground state.", "DFT often gives a metal weak moments that the real one lacks, so this one's may not be real."]}, "run_times": {"this_property": ["Our DFT code, r²SCAN single point with density of states (48 atoms, 4×4×4 k-mesh, 288-point k-mesh for the density of states, spin-polarised): 11 min on 16 vCPUs (Intel Xeon)."]}}